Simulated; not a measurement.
{"formula": "TlGaTe2", "space_group": "I4/mcm", "property": "relaxed structure and ground state", "method": {"name": "PBEsol", "program": "dft", "in_general": "The crystal is relaxed with density functional theory in a plane-wave PAW code, using PBEsol, a GGA functional, with spin. DFT starts from a learned potential's guess (PET-MAD or PET-OMat) where that lies near the starting structure, and from the starting structure too where the guess goes far. A few collinear magnetic orders are tried wherever a moment survives, and the relaxation keeps the starting symmetry unless such an order lowers it. All this is at 0 K, for perfectly ordered crystals, without zero-point energy, spin–orbit coupling, a Hubbard U or long-range dispersion forces.", "caveats": ["Spin–orbit coupling, which is left out, may narrow or close this gap. In our tests on 202 insulators with thallium, pooled over methods from PBE and r²SCAN to hybrids and G₀W₀, it took 0.15 eV off the gap in the median, and up to 1.0."]}, "values": {"volume_Å3_per_atom": 29.49, "density_g_per_cm3": 7.45, "formation_energy_eV_per_atom": -0.328, "band_gap_eV": 0.12, "least_direct_gap_eV": 0.23, "magnetic_order": "none"}, "structure": {"cell": {"a": 8.35, "c": 6.766}, "sites": [["Tl", "4a", 0, 0, 0.25], ["Ga", "4b", 0, 0.5, 0.25], ["Te", "8h", 0.1732, 0.6732, 0]], "relaxed_in": "PBEsol", "starting_structure": "a measured one from the Crystallography Open Database", "before_relaxation": {"space_group": "I4/mcm", "cell": {"a": 8.429, "c": 6.865}, "sites": [["Tl", "4a", 0, 0, 0.25], ["Ga", "4b", 0, 0.5, 0.25], ["Te", "8h", 0.17, 0.67, 0]]}}, "measured": ["Measured at an unlisted temperature: a = 8.429 Å and c = 6.865 Å (Müller et al., Zeitschrift für anorganische und allgemeine Chemie 398, 207, 1973; COD 1527851). The relaxed volume is 3.3% smaller. In the measured cell, the relaxed fractional coordinates put every atom within 0.04 Å of its measured place."], "notes_on_the_results": {"notes": ["Relaxed TlGaTe₂: space group I4/mcm, 8 atoms in the primitive cell, 29.49 Å³ per atom, 7.45 g/cm³", "Neighbours: Tl has 2 Tl at 3.38 Å and 8 Te at 3.52 Å. Ga has 4 Te at 2.65 Å [GaTe₄ tetrahedron, angles 101 to 114°]. Te has 2 Ga at 2.65 Å (79° apart) and 4 Tl at 3.52 Å. The shortest Ga–Ga distance is 3.38 Å.", "Formation energy: −0.328 eV per atom, from hcp Tl (space group P6_3/mmc), α-Ga (space group Cmce) and trigonal Te (space group P3_121).", "Magnetism: no moments survive from a start with parallel spins.", "Band gap (PBEsol): 0.12 eV, indirect, from the zone-boundary point k = (1, 0, 0) to a point near k = (0.5, 0.5, 0.26). The least direct gap is 0.23 eV, at a point near k = (1, 0, 0.12). Spin–orbit coupling, which is left out, may narrow or close this gap. In our tests on 202 insulators with thallium, pooled over methods from PBE and r²SCAN to hybrids and G₀W₀, it took 0.15 eV off the gap in the median, and up to 1.0. Here k is in the reciprocal axes of the conventional cell."]}, "run_times": {"this_calculation": ["PBEsol single point, 3 runs (8 atoms): from 3 s (45 k-points, light settings) to 5 s (32 k-points, spin-polarised) on 4 vCPUs (AMD EPYC), summing to 12 s.", "PBEsol relaxation, 2 runs (8 atoms): 8 s (96 k-points, 7 steps) and 8 s (192 k-points, 4 steps) on 4 vCPUs (AMD EPYC).", "PBEsol single point with band energies, 5 runs (8 atoms, 96 k-points): from 5 s (bands at 25 k-points) to 7 s (bands at 60 k-points) on 4 vCPUs (AMD EPYC), summing to 27 s.", "Together these used 3.7 vCPU-minutes."]}}